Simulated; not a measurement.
{"formula": "ZrTiO4", "space_group": "P1", "property": "Seebeck coefficient against doping and temperature", "of": {"carriers": "holes"}, "method": {"name": "Boltzmann equation at a constant relaxation time, on HSE06's bands with spin–orbit coupling, as our own script fitted them to its levels and r²SCAN's", "program": "The DFT code and BoltzTraP2 26.3.1", "known_error": "In our only tests with gaps over 1 eV in r²SCAN, on three oxides and TiCoSb, whose gaps reach 2.2 eV, it fell short of all 14 measured coefficients, typically by a third. Our checks add no k-points between the lines that a note describes, so a value can occasionally be off by several times what they show, above all where many bands cross near an edge, as in a supercell."}, "notes": ["Each mass is that of one parabolic band with as many holes and the same conductivity or Seebeck coefficient.", "The values without an axis are for grains of all orientations side by side. In so low a symmetry the axes are the conductivity's principal ones, which are found anew at each doping and temperature.", "While one sign of carrier conducts, the coefficient depends on how the relaxation time changes with energy, and not on its length. The second set of values has scattering in proportion to the density of states, which in doped crystals missed measurements by more, nearly always falling short, and sometimes had the wrong sign.", "Doping only moves the Fermi level in the static crystal's bands, which is crude at 10²¹ per cm³. Phonon drag and polarons are left out, and whether the crystal can be so doped or so heated isn't calculated.", "The remaining notes are on the crystal's structure and ground state.", "In a wide-gap oxide of Ti, V, Nb, Ta, Mo or W, the gap in r²SCAN is typically 0 to 15% below the measured edge of absorption, by our tests."], "caution": "Some of these results are doubtful; see the notes after them.", "values": {"net_doping_per_cm3": [1e+18, 1e+19, 1e+20, 1e+21], "seebeck_coefficient_microvolt_per_K": {"300 K": [647, 449, 254, 92], "600 K": [746, 548, 351, 172], "900 K": [810, 612, 414, 226]}, "seebeck_coefficient_with_scattering_by_density_of_states_microvolt_per_K": {"300 K": [601, 403, 212, 48], "600 K": [684, 486, 289, 103], "900 K": [739, 540, 343, 152]}, "seebeck_coefficient_by_axis_microvolt_per_K": {"best conducting": {"300 K": [644, 446, 253, 91], "600 K": [744, 545, 349, 170], "900 K": [809, 610, 413, 225]}, "second": {"300 K": [650, 452, 257, 91], "600 K": [746, 548, 351, 171], "900 K": [808, 610, 412, 224]}, "third": {"300 K": [648, 450, 254, 98], "600 K": [754, 556, 360, 187], "900 K": [819, 620, 423, 235]}}, "conductivity_over_relaxation_time_1e18_per_ohm_m_s": {"300 K": [0.0079, 0.079, 0.77, 6.2], "600 K": [0.0061, 0.06, 0.6, 5.3], "900 K": [0.0048, 0.048, 0.47, 4.4]}, "conductivity_over_relaxation_time_by_axis_1e18_per_ohm_m_s": {"best conducting": {"300 K": [0.013, 0.13, 1.2, 10], "600 K": [0.0097, 0.097, 0.96, 8.4], "900 K": [0.0076, 0.076, 0.75, 6.9]}, "second": {"300 K": [0.0078, 0.078, 0.76, 6.1], "600 K": [0.006, 0.06, 0.59, 5.2], "900 K": [0.0047, 0.047, 0.47, 4.3]}, "third": {"300 K": [0.003, 0.03, 0.29, 2.2], "600 K": [0.0024, 0.024, 0.23, 2.1], "900 K": [0.002, 0.02, 0.2, 1.8]}}, "fermi_level_below_the_valence_band_top_eV": {"300 K": [-0.13, -0.07, -0.01, 0.09], "600 K": [-0.33, -0.21, -0.09, 0.05], "900 K": [-0.55, -0.37, -0.19, 0.0]}, "conductivity_mass_in_electron_masses": {"300 K": [3.6, 3.6, 3.7, 4.6], "600 K": [4.7, 4.7, 4.7, 5.4], "900 K": [5.9, 5.9, 6.0, 6.5]}, "seebeck_mass_in_electron_masses": {"300 K": [3.3, 3.3, 3.3, 3.3], "600 K": [3.5, 3.5, 3.5, 3.8], "900 K": [3.9, 3.9, 3.9, 4.0]}, "highest_power_factor_over_relaxation_time_1e10_W_per_m_K2_s": {"300 K": 6.1, "600 K": 16, "900 K": 22}, "doping_at_that_power_factor_per_cm3": {"300 K": 3e+20, "600 K": 1e+21, "900 K": 1e+21}, "seebeck_coefficient_at_that_power_factor_microvolt_per_K": {"300 K": 164, "600 K": 172, "900 K": 226}, "gap_of_these_bands_eV": 4.41}, "structure": {"cell": {"a": 4.911, "b": 5.388, "c": 10.003, "alpha": 94.71, "beta": 92.35, "gamma": 91.24}, "sites": [["Zr", "1a", 0, 0, 0], ["Zr", "1a", 0.0196, 0.0174, 0.5008], ["Zr", "1a", 0.4355, 0.5022, 0.0041], ["Zr", "1a", 0.9476, 0.577, 0.7198], ["Ti", "1a", -0.0239, 0.5894, 0.2366], ["Ti", "1a", 0.4733, 0.4774, 0.4781], ["Ti", "1a", 0.4938, 0.1166, 0.7422], ["Ti", "1a", 0.521, 0.0763, 0.2339], ["O", "1a", 0.177, 0.6934, 0.8918], ["O", "1a", 0.2146, 0.665, 0.3951], ["O", "1a", 0.2295, 0.8801, 0.6532], ["O", "1a", 0.177, 0.332, 0.1395], ["O", "1a", 0.2722, 0.8297, 0.145], ["O", "1a", 0.2344, 0.1976, 0.8783], ["O", "1a", 0.237, 0.3633, 0.6153], ["O", "1a", 0.3112, 0.1639, 0.3842], ["O", "1a", 0.6568, 0.1757, 0.0735], ["O", "1a", 0.6657, 0.4201, 0.8334], ["O", "1a", 0.7238, 0.2316, 0.594], ["O", "1a", 0.7102, 0.4109, 0.3192], ["O", "1a", 0.7397, 0.9183, 0.8191], ["O", "1a", 0.7392, 0.7098, 0.5561], ["O", "1a", 0.7993, 0.9163, 0.3145], ["O", "1a", 0.7855, 0.6845, 0.081]], "relaxed_in": "r²SCAN", "starting_structure": "a calculated one from the Materials Project"}, "ground_state": {"method": "r²SCAN", "program": "dft", "energy_above_hull_meV_per_atom": 21, "magnetic_order": "none"}, "notes_on_the_results": {"notes": ["The bands are r²SCAN's, corrected by a fit to HSE06's own levels at 40 k-points. Near the edges the fit misses a point that is left out of it by about 3 meV, on average.", "The bands have a gap of 4.41 eV, against a gap of 3.18 eV in r²SCAN with spin–orbit coupling.", "Within 0.3 eV of their top, the valence bands have maxima at the zone-boundary point k = (0, 0, 0.5) (one valley), at a point near k = (0.18, −0.07, 0.47) (one valley, 0.15 eV lower), at the zone-boundary point k = (0, 0, 0.5) (one valley, 0.22 eV lower) and at Γ (one valley, 0.26 eV lower). Here k is in the reciprocal axes of the conventional cell. Valleys with a barrier of under 15 meV between them count as one. Where two bands cross, the interpolation can make the crossing look like a valley.", "The sums count the calculated bands' states within 1.2 eV of the band edges, with BoltzTraP2's limit on the Fermi function's argument (fd._FD_XMAX) set to 60. For the second set, our script finds the mean squared velocity at each energy in bins of 0.005 meV, on up to eight randomly shifted k-meshes.", "BoltzTraP2 interpolated the bands from 626 k-points that symmetry leaves distinct, and misses further points near the edges by about 1 meV. The crystal's lattice planes lie up to 10.0 Å apart, so each k-point near a band edge was put on a line of 12 across the zone, at right angles to those planes. As a check, the sums were repeated with lines of half as many, and with a Fourier series that is smoother from one line to the next, each time with other random shifts. That changes the given tables of Seebeck coefficients and conductivities by 2% or less, with a coefficient's size taken as at least 86 μV/K and at most 500.", "The highest power factor is sought among the dopings of 10¹⁷ to 10²¹ per cm³ that give the coefficient the carriers' own sign, and leave the Fermi level within 0.5 eV of the gap. At 600 and 900 K it is still rising at one of those limits.", "The remaining notes are on the crystal's structure and ground state.", "The crystal's relaxation moved far from the starting structure.", "Another structure of this formula, one from Alexandria in space group P2/c, lies 17 meV per atom below the crystal."]}, "run_times": {"this_property": ["r²SCAN+SOC single point with band energies, 5 runs (24 atoms, 40 k-points): from 49 s (bands at 10 k-points) to 1.7 min (bands at 73 k-points) on 16 vCPUs (Intel Xeon), summing to 7.3 min.", "Gaussian-process model of a hybrid's correction to the bands, 3 runs: 1 to 3 s each on 4 vCPUs (Intel Xeon), summing to 6 s.", "HSE06+SOC single point with band energies, 4 runs (24 atoms, 18 k-points, light settings): from 2.3 min to 3.5 min (both of those: bands at 9 k-points) on 32 vCPUs (Intel Xeon), summing to 11 min.", "r²SCAN+SOC single point with band energies, 6 runs (24 atoms, 40 k-points): from 60 s (bands at 71 k-points) to 2.9 min (bands at 70 k-points) on 16 vCPUs (Intel Xeon), summing to 14 min.", "BoltzTraP2, band interpolation and Boltzmann transport, 3 runs (24 atoms, 46 bands): from 52 s (314 irreducible k-points) to 60 s (626 irreducible k-points) on 4 vCPUs (AMD EPYC), summing to 2.8 min.", "BoltzTraP2, band interpolation and search for valleys (24 atoms, 46 bands, 210 irreducible k-points): 2 s on 4 vCPUs (AMD EPYC).", "Together these used 12 vCPU-hours."]}}